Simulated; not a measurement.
{"formula": "La2NiPt3Si4", "space_group": "P-4m2", "property": "relaxed structure and formation energy", "method": {"name": "r²SCAN", "program": "dft", "known_error": "On alloys and other crystals with few anions or none in our tests, it missed measured formation enthalpies by 0.05 eV per atom and volumes by 1.5% on average. Its competing phases and elements may have used one too. Put on one zero, their energies agreed within 0.13 meV per atom in nine of ten, but about one magnetic run in fifty ended in another state."}, "notes": ["A learned potential took the relaxation's first steps, and DFT finished it. No distortion of lower symmetry was looked for, except any that an order of spins or orbitals brings, so the crystal may be unstable against one.", "The values with spin–orbit coupling rest on a further run, with no atom moved. All the others leave it out.", "The hull is built from a list of measured and predicted phases of these elements, in the same method. Most of those were relaxed by a learned potential and then loosely by DFT, which in a few left the potential's cell as it was.", "In our tests the cohesive energies of 22 transition metals missed by 0.4 eV per atom on average, and a compound carries its elements' errors in proportion.", "The states at the Fermi level are averaged over about 0.1 eV.", "A label such as Pt1 counts that element's sites, in the structure's order.", "The formation energy is relative to double hcp La, ferromagnetic fcc Ni, fcc Pt and diamond Si.", "Our list of phases has no other structure of this formula, so none was compared."], "values": {"formation_energy_eV_per_atom": -1.093, "energy_above_hull_meV_per_atom": 0, "cohesive_energy_eV_per_atom": 5.92, "band_gap_eV": 0.0, "states_at_fermi_level_per_eV_per_atom": 0.54, "unenhanced_sommerfeld_coefficient_mJ_per_K2_per_mol_of_atoms": 1.26, "density_g_per_cm3": 9.61, "volume_Å3_per_atom": 17.86, "magnetic_order": "none", "formation_energy_with_spin_orbit_eV_per_atom": -1.089, "band_gap_with_spin_orbit_eV": 0.0, "states_at_fermi_level_with_spin_orbit_per_eV_per_atom": 0.53, "dimensions_of_bonding": 3, "is_polar": false, "nearest_neighbours_Å": {"Ni–Si": 2.45, "Pt–Si": 2.45, "La–Si": 3.25}, "neighbours": {"La": "8 Si (4 at 3.25 and 4 at 3.26 Å), 6 Pt at 3.26 Å and 2 Ni at 3.26 Å [1 more Si at 3.68 Å]", "Ni": "4 Si at 2.45 Å, 4 Pt at 3.01 Å and 4 La at 3.26 Å", "Pt1": "4 Si at 2.45 Å, 4 Ni at 3.01 Å and 4 La at 3.26 Å", "Pt2": "5 Si (4 at 2.45 and 1 at 2.51 Å) and 4 La at 3.26 Å", "Si1 and Si2": "4 Pt at 2.45 Å, 4 Si at 3.01 Å and 4 La at 3.25 Å", "Si3": "2 Ni at 2.45 Å, 3 Pt (2 at 2.45 and 1 at 2.51 Å) and 4 La at 3.26 Å [1 more La at 3.68 Å]"}, "shortest_distances_of_other_pairs_Å": {"Pt–Pt": 3.86}, "lowest_mixture_of_other_formulas": [{"formula": "LaPt2Si2", "space_group": "P4/nmm", "share_of_atoms": 0.7, "formation_energy_eV_per_atom": -1.189, "structure_is_from": "the Materials Project"}, {"formula": "LaNi5Si3", "space_group": "Cmcm", "share_of_atoms": 0.18, "formation_energy_eV_per_atom": -0.698, "structure_is_from": "Alexandria"}, {"formula": "La2PtSi3", "space_group": "P6/mmm", "share_of_atoms": 0.12, "formation_energy_eV_per_atom": -1.102, "structure_is_from": "our own calculations"}], "energy_above_that_mixture_meV_per_atom": -3}, "structure": {"cell": {"a": 4.258, "c": 9.852}, "sites": [["La", "2g", 0, 0.5, 0.2507], ["Ni", "1a", 0, 0, 0], ["Pt", "1b", 0.5, 0.5, 0], ["Pt", "2g", 0, 0.5, 0.6227], ["Si", "1c", 0.5, 0.5, 0.5], ["Si", "1d", 0, 0, 0.5], ["Si", "2g", 0, 0.5, 0.8775]], "relaxed_in": "r²SCAN", "before_relaxation": {"source": "a calculated one from the Alexandria database", "space_group": "P-4m2", "cell": {"a": 4.276, "c": 9.886}, "sites": [["La", "2g", 0, 0.5, 0.2499], ["Ni", "1a", 0, 0, 0], ["Pt", "1b", 0.5, 0.5, 0], ["Pt", "2g", 0, 0.5, 0.623], ["Si", "1c", 0.5, 0.5, 0.5], ["Si", "1d", 0, 0, 0.5], ["Si", "2g", 0, 0.5, 0.8762]]}}, "notes_on_the_results": {"notes": ["The relaxed crystal is itself among the listed phases, one from Alexandria.", "No lower state came from starting with parallel or opposed spins. The first, coarse run had moments, which died in the relaxation."]}, "run_times": {"relaxation_and_ground_state": ["The learned potential PET-OMat, first guess at the structure, which DFT may not use (10 atoms): 8 s on 4 vCPUs (Intel Xeon).", "r²SCAN single point, 9 runs (10 atoms): from 13 s (192 k-points, light settings) to 25 s (192 k-points, spin-polarised, light settings) on 4 vCPUs (AMD EPYC), summing to 2.6 min.", "r²SCAN single point, 3 runs (20 atoms, spin-polarised, light settings): from 22 s (98 k-points) to 30 s (128 k-points) on 16 vCPUs (AMD EPYC), summing to 78 s.", "r²SCAN relaxation, 2 runs (10 atoms, 216 k-points, spin-polarised, 4 steps): 18 to 19 s each on 16 vCPUs (AMD EPYC).", "r²SCAN single point with band energies (10 atoms, 256 k-points, bands at 126 k-points): 16 s on 16 vCPUs (AMD EPYC).", "r²SCAN single point with density of states (10 atoms, 147 k-points, 1,176-point k-mesh for the density of states): 32 s on 4 vCPUs (AMD EPYC).", "r²SCAN+SOC single point with density of states (10 atoms, 147 k-points, 1,176-point k-mesh for the density of states): 43 s on 16 vCPUs (AMD EPYC).", "Together these used 60 vCPU-minutes."]}}